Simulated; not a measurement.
{"formula": "AgAu2PS4", "space_group": "I222", "property": "lattice thermal conductivity", "of": {"temperature_K": 300}, "method": {"name": "harmonic phonons by finite displacements in r²SCAN+rVV10", "program": "Our DFT code for the forces and phonopy 4.13 for the interpolation, with our own scripts for the force constants and sums", "known_error": "In our tests of r²SCAN, 11 of 136 crystals with a measured structure had an imaginary mode, and in 7 crystals whose lowest mode was at 20i to 73i cm⁻¹, VASP's lay within 9 cm⁻¹ of it."}, "notes": ["The values leave out spin–orbit coupling.", "The remaining notes are on the crystal's structure and ground state.", "r²SCAN+rVV10 puts Cu's and Ag's filled d levels too high, so such a compound's gap is typically 0.6 to 1.1 eV too narrow, and can close.", "With spin–orbit coupling a gap in r²SCAN+rVV10 is usually too narrow, so it needn't be nearer the real one than the gap without."], "caution": "Some of these results are doubtful; see the notes after them.", "structure": {"cell": {"a": 6.026, "b": 6.352, "c": 8.967}, "sites": [["Ag", "2a", 0, 0, 0], ["Au", "4h", 0.5, 0.2561, 0], ["P", "2d", 0, 0.5, 0], ["S", "8k", 0.1847, 0.3118, 0.8558]], "relaxed_in": "r²SCAN+rVV10", "starting_structure": "a calculated one from the Alexandria database"}, "values": {"conductivity_W_per_m_K": null}, "ground_state": {"method": "r²SCAN+rVV10", "program": "our DFT code", "energy_above_hull_meV_per_atom": 40, "magnetic_order": "none"}, "notes_on_the_results": {"notes": ["No conductivity was calculated, since the Boltzmann equation needs every phonon to be real.", "There are imaginary modes at 5 of the 5 wavevectors that were calculated. The lowest calculated mode is 56i cm⁻¹ at Γ. It has 71% of its kinetic energy on Ag, 15% on Au and 13% on S, and moves the atoms mostly along a. Ag moves furthest. So the crystal would distort at 0 K, unless zero-point motion prevents it. Heat can make such a structure stable, which harmonic phonons can't show."]}, "run_times": {"this_property": ["Our DFT code, r²SCAN+rVV10 single point, 15 runs (8 atoms, 128 k-points): 16 to 34 s each on 4 vCPUs (AMD EPYC), summing to 6.2 min.", "Our DFT code, r²SCAN+rVV10 single point, 43 runs (16 atoms, 64 k-points): 9 to 18 s each on 16 vCPUs (AMD EPYC), summing to 9.6 min.", "Our DFT code, r²SCAN DFPT permittivity and Born charges with their ground state (8 atoms, 108 k-points, further k-points of its own for the field's response): 33 s on 16 vCPUs (AMD EPYC).", "phonopy, phonon spectrum and thermal properties from given force constants (8 atoms): 3 s on 4 vCPUs (AMD EPYC).", "phonopy, phonon density of states from given force constants (8 atoms): 2 s on 4 vCPUs (AMD EPYC).", "Together these used 3.1 vCPU-hours."]}}